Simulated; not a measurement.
{"formula": "NaInSiF6", "space_group": "P312", "property": "band gap", "method": {"name": "HSE06, without phonons or spin–orbit coupling, but for the values that name the coupling", "program": "dft"}, "notes": ["HSE06's band edges were sought on its k-mesh, at points where the ground state's bands lie at or near their edges, and where its own levels pointed to a narrower gap. So a place that symmetry doesn't fix is usually taken from those bands, and is only rough.", "Coordinates of k are in the reciprocal axes of the conventional cell."], "values": {"band_gap_eV": 5.3, "gap_type": "indirect", "valence_top_at": "near k = (0.33, 0.33, 0.19)", "conduction_bottom_at": "M", "least_direct_gap_eV": 5.46, "least_direct_gap_at": "M", "band_gap_with_spin_orbit_eV": 5.27}, "structure": {"cell": {"a": 5.485, "c": 5.573}, "sites": [["Na", "1a", 0, 0, 0], ["In", "1d", "1/3", "2/3", 0.5], ["Si", "1e", "2/3", "1/3", 0], ["F", "6l", 0.4096, 0.0831, 0.825]], "relaxed_in": "r²SCAN", "starting_structure": "a calculated one from the Alexandria database"}, "ground_state": {"method": "r²SCAN", "program": "dft", "energy_above_hull_meV_per_atom": 35, "band_gap_eV": 4.59, "magnetic_order": "none"}, "notes_on_the_results": {"notes": ["The gap with spin–orbit coupling is HSE06's, less the 0.03 eV that the coupling takes from the gap in r²SCAN on this structure."], "on_the_method": {"known_error": "In our tests on ten ionic halides to which it gave 4 to 6 eV, HSE06 was 1.1 to 2.6 eV narrower than the measured band gap."}}, "run_times": {"this_property": ["HSE06 single point with band energies (9 atoms, 4×4×4 k-mesh, bands at 1 k-point): 16 s on 16 vCPUs (Intel Xeon).", "r²SCAN+SOC single point with band energies (9 atoms, 81 k-points, with a search for the band edges over many further k-points): 29 s on 16 vCPUs (Intel Xeon).", "Together these used 12 vCPU-minutes.", "Of these, the runs added for a study of the band edges with spin–orbit coupling (methods run: r²SCAN+SOC) used 7.7 vCPU-minutes.", "A calculation may also rest on runs that weren't added for it."]}}